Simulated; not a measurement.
{"formula": "GaAlN2", "space_group": "P3m1", "property": "point defect", "of": {"defect": "N vacancy", "site": ["N", "1b", "1/3", "2/3", 0.8698]}, "method": {"name": "HSE06 supercell at one k-point, with the atoms held where r²SCAN left them after a search in PBEsol, and corrected for its size", "program": "VASP 6.6.1, with our DFT code for the band gap and the permittivities, and pydefect 0.10.1 for the correction", "known_error": "Seven anion vacancies' levels were 0.5 eV from measured ones on average."}, "notes": ["The remaining notes are on the crystal's structure and ground state.", "The gap in r²SCAN is typically 20 to 30% too narrow, by our tests."], "caution": "Some of these results are doubtful; see the notes after them.", "structure": {"cell": {"a": 3.143, "c": 5.093}, "sites": [["Ga", "1a", 0, 0, 0], ["Al", "1b", "1/3", "2/3", 0.498], ["N", "1a", 0, 0, 0.3851], ["N", "1b", "1/3", "2/3", 0.8698]], "relaxed_in": "r²SCAN", "starting_structure": "a calculated one from the Materials Project"}, "values": {"host_band_gap_eV": 4.21, "stable_charges": [3, 1, 0, -1], "further_charges_may_be_stable": true, "transition_levels": [{"charges": "+3/+1", "above_valence_band_eV": 0.46, "below_conduction_band_eV": 3.75}, {"charges": "+1/0", "above_valence_band_eV": 3.62, "below_conduction_band_eV": 0.59}, {"charges": "0/-1", "above_valence_band_eV": 3.81, "below_conduction_band_eV": 0.4}]}, "ground_state": {"method": "r²SCAN", "program": "our DFT code", "energy_above_hull_meV_per_atom": 8, "magnetic_order": "none"}, "notes_on_the_results": {"notes": ["Charges from +3 to −3 were calculated, in a supercell of 64 atoms whose images lie 9.8 Å apart. There, at one mean-value k-point, away from Γ, VASP relaxed 20 defect structures with PBEsol, and then, with r²SCAN, the best at each charge that the defect held. A relaxation stops, often at its first step in the second functional, once it is predicted to gain under 4 meV more in the first or 8 meV in the second, and that gain is counted. One that runs out of steps may have up to 50 meV left. The size correction (after Kumagai and Oba) uses a static permittivity of 8.6 to 9.7 by axis. Of two sites it is on the one that is lowest at a charge of +3, by 0.97 eV in PBEsol. Its other charges were started only there, and on another site its levels may differ.", "VASP then ran HSE06 on five of the defect's structures and on the perfect cell, with the atoms held. Those are the states that were stable in r²SCAN or might become so, and the hybrid hasn't tested any other charge. The valence-band top is the perfect cell's highest level, moved by r²SCAN's step from its k-point to the true top, and the gap of 4.2 eV is HSE06's by our DFT code.", "As the Fermi level rises through the gap, the defect's charge goes from +3 to +1, then 0, then −1. (+3/+1) lies 0.46 eV above the valence-band top and 3.75 eV below the conduction-band bottom. It takes more than one electron at once, but there the charge +2 lies 0.03 eV higher, so near that a negative U isn't shown. (+1/0) lies 3.62 eV above the valence-band top and 0.59 eV below the conduction-band bottom. (0/−1) lies 3.81 eV above the valence-band top and 0.40 eV below the conduction-band bottom.", "Counting from the valence-band top, the study from r²SCAN's energies, in the same gap, has (+3/+2) at 0.44 eV; (+2/+1) at 0.45 eV; (+1/0) at 3.54 eV; (0/−1) at 3.84 eV.", "At a charge of +3, its nearest Al (at first 1.89 Å away) moves about 0.6 Å outwards, and its 3 nearest Ga (at first 1.93 Å away) move about 0.35 Å outwards. At a charge of +1, its nearest Al (at first 1.89 Å away) moves about 0.2 Å outwards, and its 3 nearest Ga (at first 1.93 Å away) move about 0.05 Å inwards. At a charge of 0, with one unpaired electron and 47% of the atoms' spin on three Ga, its nearest Al (at first 1.89 Å away) moves about 0.1 Å outwards, and its 3 nearest Ga (at first 1.93 Å away) move about 0.1 Å inwards. At a charge of −1, its nearest Al (at first 1.89 Å away) moves by under 0.05 Å on average, and its 3 nearest Ga (at first 1.93 Å away) move about 0.15 Å inwards.", "The charge 0 is stable by only 0.09 eV, which is within this method's error, so it may not be stable at all. HSE06 often makes so wide a gap too narrow, by a few tenths of an eV or, in the widest, by over 2 eV, so levels may lie further from one edge or both than is given, and one just inside the true gap may be missed."]}, "run_times": {"this_property": ["Our DFT code, r²SCAN single point (4 atoms, 243 k-points): 3 s on 4 vCPUs (AMD EPYC 9R45).", "Our DFT code, HSE06 single point (4 atoms, 144 k-points): 5 s on 16 vCPUs (AMD EPYC).", "Our DFT code, r²SCAN single point with band energies (4 atoms, 450 k-points, bands at 4 k-points): 4 s on 4 vCPUs (AMD EPYC).", "Our DFT code, r²SCAN DFPT Γ-point phonons, permittivity and Born charges with their ground state (4 atoms, 243 k-points, further k-points of its own for the field's response): 25 s on 4 vCPUs (Intel Xeon Platinum 8259CL).", "pydefect, finite-size charge corrections, 27 runs: 2 to 3 s each on 4 vCPUs, summing to 67 s.", "Its runs, timed or not, include those on the perfect crystal, and the semilocal search for the defect's structures."]}}